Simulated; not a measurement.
{"formula": "Y2WO6", "space_group": "P2_12_12_1", "property": "Seebeck coefficient against doping and temperature", "of": {"carriers": "electrons"}, "method": {"name": "Boltzmann equation at a constant relaxation time, on r²SCAN's bands with spin–orbit coupling", "program": "The DFT code and BoltzTraP2 26.3.1", "known_error": "In our only tests with gaps over 1 eV in r²SCAN, on three oxides and TiCoSb, whose gaps reach 2.2 eV, it fell short of all 14 measured coefficients, typically by a third. Our checks add no k-points between the lines that a note describes, so a value can occasionally be off by several times what they show, above all where many bands cross near an edge, as in a supercell."}, "notes": ["Each mass is that of one parabolic band with as many electrons and the same conductivity or Seebeck coefficient.", "The values without an axis are for grains of all orientations side by side.", "While one sign of carrier conducts, the coefficient depends on how the relaxation time changes with energy, and not on its length. The second set of values has scattering in proportion to the density of states, which in doped crystals missed measurements by more, nearly always falling short, and sometimes had the wrong sign.", "The highest power factor is sought among the dopings of 10¹⁷ to 10²¹ per cm³ that give the coefficient the carriers' own sign, and leave the Fermi level within 0.5 eV of the gap.", "Doping only moves the Fermi level in the static crystal's bands, which is crude at 10²¹ per cm³. Phonon drag and polarons are left out, and whether the crystal can be so doped or so heated isn't calculated.", "The remaining notes are on the crystal's structure and ground state.", "A real form can lie above another if it is made at high pressure or temperature. DFT can also misrank two forms, as r²SCAN puts rutile above anatase, and hcp Co above bcc.", "In a wide-gap oxide of Ti, V, Nb, Ta, Mo or W, the gap in r²SCAN is typically 0 to 15% below the measured edge of absorption, by our tests."], "caution": "Some of these results are doubtful; see the notes after them.", "structure": {"cell": {"a": 5.231, "b": 8.58, "c": 20.807}, "sites": [["Y", "4a", 0.0083, 0.2478, 0.3006], ["Y", "4a", 0.0397, 0.7447, 0.932], ["Y", "4a", 0.0426, 0.0859, 0.0652], ["Y", "4a", 0.0886, 0.1041, 0.8347], ["W", "4a", 0.0142, 0.4773, 0.811], ["W", "4a", 0.0674, 0.4812, 0.0569], ["O", "4a", 0.1228, 0.8266, 0.6331], ["O", "4a", 0.1025, 0.8171, 0.4014], ["O", "4a", 0.179, 0.6218, 0.753], ["O", "4a", 0.1786, 0.1092, 0.3804], ["O", "4a", 0.1851, 0.0456, 0.502], ["O", "4a", 0.2074, 0.4517, 0.6212], ["O", "4a", 0.2139, 0.3793, 0.5025], ["O", "4a", 0.2081, 0.1263, 0.6407], ["O", "4a", 0.2262, 0.3181, 0.7784], ["O", "4a", 0.2407, 0.3249, 0.016], ["O", "4a", 0.2279, 0.4455, 0.3711], ["O", "4a", 0.2456, 0.0283, 0.2503]], "relaxed_in": "r²SCAN", "starting_structure": "a measured one from the Crystallography Open Database"}, "values": {"net_doping_per_cm3": [1e+18, 1e+19, 1e+20, 1e+21], "seebeck_coefficient_microvolt_per_K": {"300 K": [-652, -453, -255, -64], "600 K": [-716, -518, -320, -124], "900 K": [-762, -563, -365, -169]}, "seebeck_coefficient_with_scattering_by_density_of_states_microvolt_per_K": {"300 K": [-624, -425, -226, -22], "600 K": [-685, -486, -287, -86], "900 K": [-728, -529, -331, -131]}, "seebeck_coefficient_by_axis_microvolt_per_K": {"a": {"300 K": [-667, -469, -270, -82], "600 K": [-729, -530, -332, -136], "900 K": [-770, -571, -373, -176]}, "b": {"300 K": [-630, -431, -231, -18], "600 K": [-685, -487, -288, -85], "900 K": [-730, -532, -333, -135]}, "c": {"300 K": [null, null, null, null], "600 K": [null, null, null, null], "900 K": [null, null, null, null]}}, "conductivity_over_relaxation_time_1e18_per_ohm_m_s": {"300 K": [0.0048, 0.048, 0.46, 3.1], "600 K": [0.0024, 0.024, 0.24, 1.8], "900 K": [0.0014, 0.014, 0.14, 1.2]}, "conductivity_over_relaxation_time_by_axis_1e18_per_ohm_m_s": {"a": {"300 K": [0.0078, 0.078, 0.77, 5.8], "600 K": [0.0045, 0.045, 0.44, 3.5], "900 K": [0.0028, 0.028, 0.27, 2.3]}, "b": {"300 K": [0.006, 0.059, 0.56, 2.8], "600 K": [0.0024, 0.024, 0.23, 1.5], "900 K": [0.0012, 0.012, 0.12, 0.89]}, "c": {"300 K": [null, null, null, null], "600 K": [null, null, null, null], "900 K": [null, null, null, null]}}, "fermi_level_above_the_conduction_band_bottom_eV": {"300 K": [-0.15, -0.09, -0.02, 0.06], "600 K": [-0.35, -0.23, -0.11, 0.02], "900 K": [-0.58, -0.4, -0.22, -0.03]}, "conductivity_mass_in_electron_masses": {"300 K": [5.9, 5.9, 6.1, 9.2], "600 K": [12, 12, 12, 16], "900 K": [20, 20, 20, 24]}, "seebeck_mass_in_electron_masses": {"300 K": [3.4, 3.4, 3.3, 2.2], "600 K": [2.8, 2.8, 2.8, 2.4], "900 K": [2.7, 2.7, 2.6, 2.4]}, "highest_power_factor_over_relaxation_time_1e10_W_per_m_K2_s": {"300 K": 3.4, "600 K": 3.5, "900 K": 3.4}, "doping_at_that_power_factor_per_cm3": {"300 K": 2e+20, "600 K": 4e+20, "900 K": 7e+20}, "seebeck_coefficient_at_that_power_factor_microvolt_per_K": {"300 K": -189, "600 K": -198, "900 K": -198}, "gap_of_these_bands_eV": 3.68}, "ground_state": {"method": "r²SCAN", "program": "dft", "energy_above_hull_meV_per_atom": 25, "magnetic_order": "none"}, "notes_on_the_results": {"notes": ["The electrons are so heavy that they may hop rather than move in bands, which the calculation assumes.", "The bands have a gap of 3.68 eV, against a gap of 3.74 eV without spin–orbit coupling.", "The sums count the calculated bands' states within 1.2 eV of the band edges, with BoltzTraP2's limit on the Fermi function's argument (fd._FD_XMAX) set to 60. For the second set, our script finds the mean squared velocity at each energy in bins of 0.005 meV, on up to eight randomly shifted k-meshes.", "BoltzTraP2 interpolated the bands from 243 k-points that symmetry leaves distinct, and misses further points near the edges by about 1 meV. The crystal's lattice planes lie up to 20.8 Å apart, so each k-point near a band edge was put on a line of 16 across the zone, at right angles to those planes. As a check, the sums were repeated with lines of half as many, and with a Fourier series that is smoother from one line to the next, each time with other random shifts. That changes the given tables of Seebeck coefficients and conductivities by 3% or less, with a coefficient's size taken as at least 86 μV/K and at most 500. Any that it changes by over 5%, or doesn't give, is null, as is an axis's coefficient wherever its conductivity is. So is any mass or power factor that rests on one, or itself changes by over 10%, or whose best doping isn't settled.", "The remaining notes are on the crystal's structure and ground state.", "The crystal lies 25 meV per atom above another structure of this formula, one from the Materials Project in space group P2/c."]}, "run_times": {"this_property": ["r²SCAN+SOC single point with band energies, 2 runs (72 atoms, 12 k-points): 8.0 min (bands at 18 k-points) and 11 min (bands at 39 k-points) on 16 vCPUs (Intel Xeon).", "r²SCAN+SOC single point with band energies, 4 runs (72 atoms, 12 k-points, bands at 55 k-points): 7.2 to 19 min each on 16 vCPUs (Intel Xeon), summing to 59 min.", "BoltzTraP2, band interpolation and Boltzmann transport, 3 runs (72 atoms, 136 bands): from 55 s (135 irreducible k-points) to 2.6 min (243 irreducible k-points) on 4 vCPUs (AMD EPYC), summing to 5.5 min.", "Together these used 21 vCPU-hours."]}}